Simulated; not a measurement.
{"formula": "V5Rh6Zn", "space_group": "Immm", "property": "orbital make-up of the electronic states", "method": {"name": "r²SCAN, with Löwdin's projections of the states", "program": "our DFT code", "known_error": "In our tests on 61 crystals, our DFT code and VASP agreed within 0.05 eV on a centre and 1 point on a share nine times in ten, but another choice of orbitals often changes a share by 10 to 60% of itself, and typically moves a centre by 0.1 eV, or by 0.3 for an early metal's d and 0.7 for a metal's p."}, "notes": ["Our DFT code projects the states on free atoms' orbitals, made orthogonal by Löwdin's method, and our own script averages over energy, so counts and shares are approximate.", "A shell's centre is the mean energy of the middle 80% of its filled states, over all its element's atoms, and its marks are the means around their 10% and 90% points. Its count includes its share of the bonds, so a formally empty shell has one too.", "In our tests against measurement (in arXiv:1505.05245 and arXiv:2007.11150), r²SCAN put the d states of Zn and Cd 1.6 to 3.2 eV too high.", "Energies are from the Fermi level, and states are counted down to −12 eV, or −17 for V 3d and Zn 3d. A shell may have gaps between its marks, so its centre is a mean and needn't be a level. Weight in a distant band can pull a mark far out, and the centre too.", "Densities of states are of both spins, and are converged to about 5%, except beside narrow peaks and in dips. Those at the Fermi level are averaged over about 0.1 eV, so beside a steep edge they take in its tail.", "The rest of the states lies in shells that aren't named, such as most elements' outer s, or in no orbital, as between the atoms. Most metals' empty p shells aren't projected on, so their neighbours' counts and shares take in part of that weight.", "The remaining notes are on the crystal's structure and ground state.", "r²SCAN can give a metal moments that are too large, or that the real one lacks, and can choose the wrong order."], "caution": "The crystal's structure or ground state is in some doubt; see the notes after the results.", "structure": {"cell": {"a": 3.98, "b": 6.951, "c": 11.684}, "sites": [["V", "2a", 0, 0, 0], ["V", "4i", 0, 0, 0.3166], ["V", "4j", 0.5, 0, 0.1479], ["Rh", "4h", 0, 0.2301, 0.5], ["Rh", "8l", 0, 0.2633, 0.169], ["Zn", "2d", 0.5, 0, 0.5]], "relaxed_in": "r²SCAN", "starting_structure": "a calculated one from the Alexandria database"}, "values": {"filled_shells": {"V 3d": {"electrons_per_atom": 3.8, "centre_eV": -2.1, "lower_mark_eV": -4.6, "upper_mark_eV": -0.4}, "Rh 4d": {"electrons_per_atom": 8.3, "centre_eV": -3.18, "lower_mark_eV": -5.0, "upper_mark_eV": -1.3}, "Zn 3d": {"electrons_per_atom": 9.9, "centre_eV": -7.24, "lower_mark_eV": -7.3, "upper_mark_eV": -6.1}}, "states_at_the_fermi_level_per_eV_per_atom": 0.53, "mean_states_per_eV_per_atom_in_ranges_from_the_fermi_level": {"−1.5 to 0 eV": 0.93, "−0.3 to 0 eV": 0.66, "0 to 0.3 eV": 0.52, "0 to 1.5 eV": 1.18}, "shares_at_the_fermi_level_percent": {"V 3d": 61, "Rh 4d": 25, "the rest": 14}, "states_at_the_fermi_level_per_eV_per_atom_of_its_element": {"V 3d": 0.77, "Rh 4d": 0.26, "Zn 3d": 0.015}}, "ground_state": {"method": "r²SCAN", "program": "our DFT code", "energy_above_hull_meV_per_atom": 22, "magnetic_order": "antiferromagnetic", "kind_of_order_is_decided_in_this_method": false}, "notes_on_the_results": {"notes": ["Within 1.5 eV of the Fermi level the density of states, per eV and atom and averaged over about 0.1 eV, is highest (1.77) at +1.05 eV. Within 1.5 eV of the Fermi level it is lowest (0.50) at +0.10 eV.", "The remaining notes are on the crystal's structure and ground state.", "The magnetic order is undecided, since the lowest states are too close to rank with confidence."]}, "run_times": {"this_property": ["Our DFT code, r²SCAN single point with density of states (24 atoms, 135 k-points, 1,020-point k-mesh for the density of states, spin-polarised): 4.6 min on 16 vCPUs (AMD EPYC)."]}}